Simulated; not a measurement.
{"material": "amorphous Ta₇₅Zn₁₉Ti₆ oxide", "family": "optical oxide films and glasses", "design": {"base": "Ta", "second": "Zn", "second_percent": 19, "third": "Ti", "third_percent": 6, "fourth": null, "fourth_percent": 0}, "nominal_atomic_percent": {"O": 68.6, "Ta": 23.55, "Ti": 1.88, "Zn": 5.97}, "method": "One cell of this glass, which learned potentials quenched from the melt and DFT then relaxed. One cell's values scatter about the glass's. Springs kept the hot anions from pairing. So fast a quench leaves more disorder than a real glass has, and the composition may really crystallise or unmix. VASP then calculated the cells in r²SCAN+rVV10 at one k-point, without spin. A cell counts as relaxed if no force is over 0.15 eV/Å. A learned potential proposes how the ions follow a strain or a field, and directions in which it slides are pinned. That can leave one cell's modulus a fifth too high. The moduli are Voigt's averages, an upper bound. Neighbours are counted within 1.32 times the cation's usual distance to its three nearest anions, and their means are over the cations. The mean bond length averages each kind of bond's median. The formation energy is from the elements' crystals and molecules, whose runs had their own cutoff and k-meshes, with no correction. The electrons' responses are plain r²SCAN's. The spectrum is of independent electrons on a finer mesh, with the empty bands raised by HSE06's shift. Tauc's line is fitted where α is 30,000 to 200,000 per cm, and no gap is given where it ends well below the cells' lowest transitions. The index is at 633 nm, from ε∞ in a finite field, with that spectrum's dispersion.", "check_against_measurements": {"summary": "Against measurements on dense films and bulk glasses of oxides and oxynitrides, this method's mean error, and its root-mean-square error in a change, were: density 1% low and 5% (45 cases); Young's modulus 18% low and 21% (29 cases); index 1% high and 3% (34 cases); dielectric constant κ 3% low and 37% (76 cases); Tauc gap 13% low and 23% (31 cases, and 1 with no value). Over amorphous materials of all sorts, they were 1% high and 2% for 50 bond lengths, and 1% high and 13% for 53 coordination numbers. No formation energy or thermal conductivity was compared.", "properties": {"density": {"bar": "met", "least_change_taken_as_resolved": "12%"}, "Young's modulus": {"bar": "missed, with an error in a change of 21% (23% among films), against a bar of 11% and 64% for predicting no change", "least_change_taken_as_resolved": "26%"}, "refractive index": {"bar": "missed, with an error in a change of 4.1% among films, against a bar of 3.5% and 19% for predicting no change", "least_change_taken_as_resolved": "7%"}, "dielectric constant κ": {"bar": "missed, with an error in a change of 37% (45% among films), against a bar of 15% and 90% for predicting no change", "least_change_taken_as_resolved": "57%"}, "Tauc gap": {"bar": "missed, with an error in a change of 23%, against a bar of 9% and 39% for predicting no change", "least_change_taken_as_resolved": "26%"}, "mean bond length": {"bar": "missed, with an error in a change of 2.7% among films, against a bar of 2% and 22% for predicting no change", "least_change_taken_as_resolved": "4%"}, "mean coordination number": {"bar": "missed, with an error in a change of 13% (15% among films), against a bar of 10% and 69% for predicting no change", "least_change_taken_as_resolved": "17%"}}}, "atoms_in_the_cell": {"O": 70, "Ta": 24, "Ti": 2, "Zn": 6}, "density_g_per_cm3": 7.106, "youngs_modulus_gpa": 84.688, "mean_coordination": 5.5, "mean_bond_length_angstrom": 1.981, "formation_energy_ev_per_atom": -2.857, "static_dielectric_constant": 16.06, "refractive_index": 2.082, "tauc_gap_ev": 4.605, "bulk_modulus_gpa": 58.468, "shear_modulus_gpa": 33.644, "electronic_dielectric_constant": 4.162, "hse06_gap_between_levels_at_gamma_ev": 4.72, "failures": [], "structure_from_the_learned_potential": {"cubic_cell_side_angstrom": 11.275, "positions_angstrom": {"O": [[6.385, 8.756, 1.416], [7.009, 10.466, 7.297], [4.2, 6.002, 1.617], [10.104, 0.837, 4.077], [6.029, 5.388, 10.957], [10.744, 2.06, 1.427], [2.552, 6.171, 11.027], [10.228, 6.666, 8.804], [6.183, 0.215, 1.535], [4.185, 4.612, 9.529], [6.716, 3.765, 8.837], [3.696, 0.624, 2.242], [0.119, 4.964, 0.417], [0.504, 0.208, 9.296], [3.415, 4.655, 4.016], [2.66, 3.525, 0.002], [2.814, 9.11, 1.307], [0.079, 9.641, 2.53], [1.065, 0.543, 3.466], [8.573, 0.536, 2.314], [7.282, 10.394, 10.612], [4.933, 3.183, 1.06], [1.146, 5.012, 6.088], [7.338, 5.753, 7.3], [4.686, 6.635, 8.034], [4.611, 0.107, 5.779], [6.16, 9.597, 3.844], [7.586, 5.899, 4.168], [2.676, 9.789, 4.08], [2.77, 8.556, 9.48], [1.343, 5.419, 8.769], [8.616, 8.044, 0.074], [8.126, 2.794, 0.522], [11.123, 4.556, 3.812], [0.335, 9.906, 5.389], [1.985, 0.565, 6.347], [5.26, 9.577, 9.017], [0.381, 3.109, 10.073], [9.503, 4.486, 1.74], [4.963, 0.882, 8.277], [9.929, 6.053, 5.914], [5.289, 8.729, 6.416], [4.971, 7.739, 10.874], [9.701, 10.439, 0.75], [1.659, 6.276, 2.463], [3.887, 2.835, 6.098], [7.158, 2.934, 3.174], [0.679, 2.553, 5.402], [0.128, 7.929, 0.139], [9.008, 4.202, 10.006], [2.596, 7.305, 4.841], [1.092, 0.063, 1.043], [8.49, 9.017, 2.53], [9.059, 2.994, 5.098], [10.366, 0.75, 6.907], [3.625, 0.624, 10.846], [6.158, 1.488, 10.471], [2.559, 2.346, 8.423], [0.84, 7.746, 6.816], [10.143, 7.054, 2.577], [2.87, 9.358, 6.976], [5.179, 7.161, 3.674], [7.21, 6.938, 9.53], [7.716, 8.161, 5.204], [7.199, 0.584, 4.991], [9.477, 9.925, 8.883], [7.94, 1.114, 8.62], [7.193, 6.397, 1.815], [10.354, 4.139, 7.429], [9.597, 1.704, 10.182]], "Ta": [[2.002, 3.729, 9.512], [6.081, 10.295, 5.596], [3.599, 1.319, 6.995], [0.307, 0.475, 5.443], [8.199, 1.659, 3.929], [10.09, 3.398, 0.171], [2.34, 10.643, 2.469], [6.906, 7.84, 3.383], [10.054, 0.369, 8.761], [4.827, 1.303, 0.773], [10.638, 3.868, 5.572], [3.388, 6.332, 3.423], [11.181, 5.56, 2.273], [5.986, 5.518, 8.913], [6.419, 11.153, 8.958], [6.807, 7.265, 0.192], [4.161, 4.735, 0.228], [4.226, 8.482, 7.952], [0.212, 6.137, 7.282], [7.732, 2.546, 9.991], [3.167, 7.92, 11.147], [10.697, 0.352, 2.186], [10.234, 8.616, 1.424], [7.643, 10.335, 1.2]], "Ti": [[8.124, 6.477, 5.747], [1.899, 8.853, 5.555]], "Zn": [[7.727, 4.612, 2.535], [2.417, 3.748, 5.334], [9.225, 8.175, 9.478], [1.786, 0.434, 10.572], [8.936, 5.132, 8.36], [0.458, 6.365, 10.348]]}}, "structure_relaxed_by_dft": {"cubic_cell_side_angstrom": 11.162, "positions_angstrom": {"O": [[6.175, 8.696, 1.49], [6.822, 10.378, 7.353], [4.358, 6.204, 1.357], [9.861, 0.664, 4.145], [6.308, 5.417, 10.792], [10.484, 2.094, 1.746], [2.832, 5.522, 10.677], [9.809, 6.585, 8.361], [5.916, 0.29, 1.521], [4.705, 4.32, 9.431], [7.186, 3.854, 8.785], [3.468, 0.734, 2.251], [0.609, 4.6, 0.465], [0.427, 0.079, 9.192], [3.35, 4.592, 3.56], [3.196, 3.101, 0.083], [2.795, 9.033, 1.14], [0.124, 9.462, 2.37], [0.961, 0.401, 3.494], [8.321, 0.549, 2.343], [7.064, 10.303, 10.557], [5.276, 3.258, 1.261], [1.283, 4.883, 6.074], [7.239, 5.658, 7.086], [4.57, 6.505, 7.977], [4.364, 0.118, 5.864], [6.083, 9.504, 3.93], [7.548, 5.864, 4.092], [2.623, 9.588, 3.975], [2.539, 8.003, 9.521], [1.011, 5.249, 8.884], [8.461, 8.0, 0.023], [8.132, 3.096, 0.585], [0.335, 4.724, 3.61], [0.359, 9.788, 5.423], [1.851, 0.7, 6.541], [4.831, 9.766, 8.99], [0.679, 2.574, 10.357], [9.641, 4.735, 1.609], [4.976, 1.234, 8.192], [9.998, 5.929, 5.651], [5.158, 8.643, 6.54], [4.822, 7.71, 10.593], [9.484, 10.324, 0.825], [1.939, 6.604, 1.888], [3.844, 2.895, 5.92], [7.107, 3.003, 3.187], [0.729, 2.492, 5.062], [11.014, 7.243, 0.364], [9.566, 4.407, 9.969], [2.395, 7.1, 4.635], [0.972, 0.169, 1.055], [8.336, 8.903, 2.549], [9.104, 3.062, 4.821], [10.173, 0.795, 6.848], [3.546, 0.572, 10.699], [6.057, 1.586, 10.457], [2.578, 2.71, 8.432], [0.884, 7.568, 6.773], [10.168, 7.063, 2.802], [2.738, 9.205, 6.995], [5.111, 7.064, 3.711], [6.99, 7.172, 9.286], [7.725, 8.071, 5.207], [6.956, 0.692, 5.09], [9.278, 9.795, 8.712], [7.847, 1.088, 8.668], [7.152, 6.421, 1.809], [10.316, 3.972, 7.148], [9.504, 1.739, 10.201]], "Ta": [[1.992, 3.8, 9.827], [5.857, 10.229, 5.667], [3.494, 1.541, 7.03], [0.298, 0.499, 5.443], [8.028, 1.65, 3.959], [10.212, 3.311, 0.255], [2.225, 10.458, 2.37], [6.857, 7.74, 3.424], [9.874, 0.338, 8.675], [4.53, 1.448, 0.814], [10.678, 3.923, 5.256], [3.395, 6.359, 3.246], [0.125, 5.711, 2.057], [6.052, 5.569, 8.684], [6.182, 11.14, 8.942], [6.644, 7.312, 0.178], [4.532, 4.618, 0.197], [4.011, 8.369, 8.078], [0.234, 5.956, 7.219], [7.645, 2.507, 10.039], [3.045, 7.457, 0.064], [10.485, 0.297, 2.247], [9.968, 8.438, 1.47], [7.371, 10.295, 1.257]], "Ti": [[8.183, 6.393, 5.636], [1.836, 8.693, 5.505]], "Zn": [[7.728, 4.54, 2.24], [2.44, 3.739, 4.98], [8.746, 8.074, 9.079], [1.643, 0.662, 10.466], [8.859, 4.687, 8.132], [10.698, 6.031, 10.1]]}}, "run_times": ["melt and quench on the learned potential PET-MAD-S 1.6 (with VASP's single points, to correct its pressure), 6 runs (102 atoms): 6,318 to 8,492 s each on 4 vCPUs (AMD EPYC).", "r²SCAN+rVV10 relaxation in VASP, 6 runs (102 atoms): 814 to 3,129 s each on 16 vCPUs (AMD EPYC, Intel Xeon).", "r²SCAN response to a field in VASP, 4 runs (102 atoms): 1,571 to 3,967 s each on 16 vCPUs (AMD EPYC).", "r²SCAN response to a field in VASP (again, by damped steps, as the Born charges had missed their sum rule) (102 atoms): 3,952 s on 16 vCPUs (AMD EPYC).", "r²SCAN+rVV10 force constants in VASP, 4 runs (102 atoms): 862 to 1,753 s each on 16 vCPUs (AMD EPYC, Intel Xeon).", "r²SCAN+rVV10 elastic constants in VASP, 6 runs (102 atoms): 1,440 to 3,256 s each on 16 vCPUs (AMD EPYC, Intel Xeon).", "HSE06 levels in VASP, 4 runs (102 atoms): 221 to 235 s each on 16 vCPUs (AMD EPYC, Intel Xeon).", "r²SCAN optical spectrum in VASP, 4 runs (102 atoms): 568 to 1,277 s each on 16 vCPUs (AMD EPYC, Intel Xeon)."]}